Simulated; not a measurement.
{"formula": "Pd2Ag4Au3", "space_group": "C2/m", "property": "plasma frequency and Fermi velocity", "method": {"name": "r²SCAN", "program": "The DFT code and BoltzTraP2 26.3.1", "known_error": "In our tests on 28 metals, its plasma frequencies missed the measured ones by 13% in the median and were mostly too high, most of all in the magnets Fe and FeSn, at 1.7 and 2.6 times the measured."}, "notes": ["BoltzTraP2 interpolated the bands from 1009 irreducible k-points. The sums over the Fermi surface are at 300 K, without spin–orbit coupling. The plasma frequency is Drude's, unscreened. All electrons are taken to have one mean free path λ, which isn't calculated. Correlations that make electrons heavier are left out."], "structure": {"cell": {"a": 9.135, "b": 4.06, "c": 8.607, "beta": 109.31}, "sites": [["Pd", "4i", 0.3345, 0, 0.778], ["Ag", "4i", 0.0007, 0, 0.6682], ["Ag", "4i", 0.3327, 0, 0.1102], ["Au", "2a", 0, 0, 0], ["Au", "4i", 0.3315, 0, 0.4422]], "relaxed_in": "r²SCAN", "starting_structure": "a calculated one from the Alexandria database"}, "values": {"plasma_frequency_eV": 6.29, "rms_fermi_velocity_1e5_m_per_s": 9.51, "resistivity_times_mean_free_path_1e-16_ohm_m2": 12.8, "lowest_plasma_frequency_eV": 5.73, "highest_plasma_frequency_eV": 6.7, "resistivity_times_mean_free_path_along_best_axis_1e-16_ohm_m2": 11.7, "resistivity_times_mean_free_path_along_worst_axis_1e-16_ohm_m2": 14.5}, "ground_state": {"method": "r²SCAN", "program": "dft", "energy_above_hull_meV_per_atom": 0, "magnetic_order": "none"}, "notes_on_the_results": {"notes": ["The plasma frequency is 6.70 eV at 7° from [10−1], 6.40 at 11° from [101] and 5.73 along b, with a root mean square of 6.29. On their own k-mesh, these sums have 0.28 states per eV and atom at the Fermi level.", "The resistivity times λ is 11.7 × 10⁻¹⁶ Ω m² at 12° from [10−1], 12.4 at 16° from [101] and 14.5 along b, with a harmonic mean of 12.8."]}, "run_times": {"this_property": ["r²SCAN single point with band energies, 5 runs (9 atoms, 300 k-points): from 13 s (bands at 148 k-points) to 26 s (bands at 404 k-points) on 16 vCPUs (AMD EPYC), summing to 1.7 min.", "BoltzTraP2, band interpolation and Boltzmann transport, 3 runs (9 atoms): from 10 s (4 bands, 148 irreducible k-points) to 21 s (5 bands, 1,009 irreducible k-points) on 4 vCPUs (AMD EPYC), summing to 48 s.", "Together these used 30 vCPU-minutes."]}}